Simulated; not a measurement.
{"formula": "YBi3V4O16", "space_group": "C222", "property": "second-order optical susceptibility", "method": {"name": "r²SCAN perturbation theory to third order, for the electrons at low frequency with the ions held", "program": "The DFT code, with our own scripts for the figures over directions", "known_error": "In our tests on 17 crystals with gaps over 1.5 eV in r²SCAN, a main entry was typically 15% from the one measured with infrared light and at worst 3 times it, in NaNO₂, and small entries were far rougher."}, "notes": ["The response has local fields but no excitons, and keeps r²SCAN's own gap, which is about 3.1 eV on its k-mesh, though a mesh can miss the band edges.", "d is half of χ⁽²⁾, in Voigt's notation with x, y and z along a, b and c. Symmetry, and Kleinman's at low frequency, gives the entries that aren't listed, and all change sign in the inverted crystal.", "A powder's d is Kurtz and Perry's root mean square over orientations, which ignores phase matching. The largest d is a size, without its sign.", "Miller's ratio is the powder's d over the cube of the mean linear susceptibility.", "The tests that give the known error had no compound of Bi.", "The values leave out spin–orbit coupling.", "The remaining notes are on the crystal's structure and ground state.", "With spin–orbit coupling a gap in r²SCAN is usually too narrow, so it needn't be nearer the real one than the gap without."], "values": {"powder_d_pm_per_V": 1.39, "largest_d_with_pump_and_harmonic_polarised_alike_pm_per_V": 1.89, "light_polarised_for_that_d": "at θ = 55° from z and φ = 45° from x", "d_pm_per_V": {"d14": -1.64}, "refractive_indices_for_light_polarised": {"along a": 2.423, "along b": 2.133, "along c": 2.131}, "miller_ratio_pm_per_V": 0.022}, "structure": {"cell": {"a": 6.401, "b": 10.256, "c": 10.285}, "sites": [["Y", "2a", 0, 0, 0], ["Bi", "2c", 0.5, 0, 0.5], ["Bi", "4k", 0.25, 0.25, 0.2472], ["V", "2b", 0, 0.5, 0], ["V", "2d", 0, 0, 0.5], ["V", "4k", 0.25, 0.25, 0.7556], ["O", "8l", 0.0811, 0.1574, 0.8463], ["O", "8l", 0.0814, 0.3408, 0.6635], ["O", "8l", 0.17, 0.0911, 0.4093], ["O", "8l", 0.174, 0.4106, 0.0893]], "relaxed_in": "r²SCAN", "starting_structure": "a guess, made by putting other elements into another crystal's structure, and relaxing or resizing it with learned potentials"}, "ground_state": {"method": "r²SCAN", "program": "dft", "energy_above_hull_meV_per_atom": 3, "magnetic_order": "none"}, "notes_on_the_results": {"notes": ["The remaining notes are on the crystal's structure and ground state.", "Without spin–orbit coupling, a wide gap in r²SCAN of an oxide of Bi is typically within about 10% of the measured edge of absorption."]}, "run_times": {"this_property": ["r²SCAN DFPT Raman tensors and χ⁽²⁾ with their ground state (24 atoms, 18 k-points, 48-point k-mesh for the density and further k-points of its own for the field's response): 5.8 min on 16 vCPUs (Intel Xeon)."]}}